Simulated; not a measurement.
{"fragment": "Mo(N(CH3)2)4", "formula": "MoC8H24N4", "covered_by": "N(CH3)2*, 2 in the cell, or 1.2 a nm²", "face": "tetragonal MoSi₂(112)", "about": "Part of a network of reactions for the thermal atomic layer deposition of MoSi2 on itself. The slab was cut from the crystal at rev-vdW-DF2's lattice (a = 3.215, c = 7.867 Å), and is 8.3 Å thick, with its lowest 57% of atoms held and Si outermost. In rev-vdW-DF2 it had the lowest surface energy of 19 endings of 9 low-index faces that aren't polar, each in its smallest cell, at chemical potentials midway between those of the film's equilibria with its two neighbouring solids. In rev-vdW-DF2's tests of this slab with Cl, CO and an adatom, a finer k-mesh than the energies' moved an energy of adsorption by up to 0.02 eV (1.8%), a wider cell (where the site was the same) by 0.03 eV (2.3%), and more held layers by 0.09 eV (7.4%), where the percentages are of those energies' mean size. Its outer atoms shift off their symmetric places, in patterns that lie within 0.02 eV a cell of one another. The film is taken to be this form of the crystal, though it may grow in another, or be amorphous.", "method": "Plane-wave PAW DFT in our DFT code. rev-vdW-DF2 made the structures and vibrations, from starts that learned potentials proposed, and r²SCAN+rVV10, optB88-vdW and RPBE are single points on those structures. optB88-vdW is close kin to rev-vdW-DF2, so their agreement shows little. RPBE has no dispersion, so it binds large fragments too weakly, to the slab and to each other. A star marks what is adsorbed. Energies are electronic, with no zero-point energy unless they say so. PET-MAD ran with D3 dispersion. The slab is Mo32Si80, with its lowest 64 atoms held, in a cell of 1.65 nm² by 27.5 Å, with a dipole correction. Its k-mesh is 2×2 shifted for structures and 2×2 shifted for energies, which are extrapolated from a Gaussian smearing of 0.2 eV. Each energy had a search for lower electronic states. rev-vdW-DF2's also tested for a magnet, and the other methods have spin only where it found one. In a bond or a structure the slab's atoms are marked (s) and the layer's (l), and z is from the slab's highest atom under the layer alone. Atoms count as bonded within 1.22 times the sum of their covalent radii plus 0.1 Å, and hollows of different stacking aren't told apart. Wavenumbers are with the slab held still, so by the reduced mass the stretch of a bond to one of its atoms is too low, by up to about half where that atom is much the lighter. The layer is held still too, so the stretch of a heavy atom's bond to one of its light atoms can be several times too low. The layer's copies are spectators, and whatever the equation names is added to them. Every structure has that same count, which stay whole on the slab but are arranged anew, and its energy is taken against the layer alone, as its own search arranged it, which needn't be the lowest way. What is added can squeeze the spectators into the rest of a small cell, which can cost more than on a wide face at this coverage. Only a metal atom that is added, bare or in a complex, may bond to spectators, and not if one of its ligands is their like. Any other bond to one counts as another species, and so as another step. Whether such a layer would form, or last at a process's temperature, isn't tested here.", "the_layer_alone_in_rev-vdW-DF2": {"copies_by_their_bonds": {"N to 1 Si": 2}}, "known_errors": ["Against 9 binding energies of H, O and small molecules on Ru, Rh and Ir, derived from measurements, the mean absolute error was 0.33 eV (29% of the mean size) in rev-vdW-DF2, 0.49 (43%) in r²SCAN+rVV10, 0.33 (29%) in optB88-vdW and 0.29 (25%) in RPBE. In rev-vdW-DF2, all of them were too strong. RPBE's error is mostly that of NH₃ and two alkanes, which it binds too weakly or not at all. In rev-vdW-DF2, 7 differences between them of over 0.2 eV (0.61 on average) were 25% off, and 100% had the right sign. So rev-vdW-DF2 missed our pass mark (0.2 eV and 25%, with differences under 50% off and 85% right in sign). Trends between faces are barely tested. No measured case had a halogen, a precursor or a large ligand, or was on Mo or a compound.", "In all 26 whole reactions that were checked against tabulated enthalpies (of metal halides, carbonyls and RuO₄), all four methods put the way from the gaseous precursor to the film too far uphill, by a mean 1.6 to 1.9 eV a molecule (47% to 57% of the mean size). Their spread doesn't show this error, and how it's shared among the steps is unknown.", "That check is of clean faces. Among spectators only two values were checked, water's binding among O on Ru and CO's barrier to burning among O on Rh (with 0.44 of a layer, against the measured 0.5), and the mean absolute error was 0.18 eV (20% of the mean size) in rev-vdW-DF2, 0.33 (37%) in r²SCAN+rVV10, 0.18 (21%) in optB88-vdW and 0.27 (30%) in RPBE. These are too few for a pass.", "A lower arrangement may exist. A fragment that is no step's reactant has seldom had such a start.", "Of 161 random states and tops on covered faces, a search twice as long from another seed found one lower by over 0.1 eV for 29 (18%), by 1.12 eV at most, and only a higher one for 25. It found one for 1 of the 2 that had none.", "In 14 random cases with no spin in the narrower cells, VASP's r²SCAN+rVV10 gave the saddles' heights over their two ends within 0.008 eV of this program's on average (1.0% of their mean size), and 0.04 eV at worst."], "search": "The learned potential PET-MAD relaxed 56 starts, and then 64 changes to the lowest. The starts brought the free molecule down onto the layer or into a hole in it, or took its poses from the clean face, so a lower form may lie behind a barrier. One more had DFT's state on the clean face, held while the spectators settled. Another learned potential relaxed the lowest again. DFT relaxed 5 of the proposed structures.", "reaction": "Mo(N(CH3)2)4(g) → Mo(N(CH3)2)4*", "its_energy_eV": {"covered": {"rev-vdW-DF2": -3.2, "r²SCAN+rVV10": -3.45, "optB88-vdW": -3.32, "RPBE": -0.14, "range": "3.31 eV, 131% of their mean size (0.25 eV without RPBE)", "signs": "agree"}}, "entrance": "PET-MAD pressed the molecule through the layer onto the slab and lifted it off in several ways, and DFT relaxed only the highest point of the lowest one or two, with the height of its centre held and springs that keep its bonds from stretching far, which can raise it. A point whose layer then moved by over 0.8 Å is passed over, so the easiest way in may be lower. It lay 5.5 Å from the slab, and at -0.28 eV against the free molecule in rev-vdW-DF2. So no clear barrier over the gas was seen, but the potential may hide one further in. The layer moved by up to 0.7 Å in that relaxation, so a point further in may lie higher.", "in_rev-vdW-DF2": {"bonded": "Mo to 3 Si; N to 1 Si (×2)", "bonds_to_the_slab_Å": {"Mo1–Si(s)": [2.6, 2.61, 3.1], "N15–Si(s)": [1.82], "N24–Si(s)": [1.85]}, "own_bonds_Å": {"Mo1–N6": 2.0, "C2–N6": 1.45, "N6–C7": 1.45, "Mo1–N15": 2.49, "C11–N15": 1.49, "N15–C16": 1.48, "Mo1–N24": 2.29, "C20–N24": 1.47, "N24–C25": 1.48, "Mo1–N33": 1.96, "C29–N33": 1.46, "N33–C34": 1.46}, "bader_charge_e": -0.74, "bader_charges_e": {"Mo1": 1.37, "C2": 0.34, "N6": -1.03, "C7": 0.32, "C11": 0.29, "N15": -1.35, "C16": 0.31, "C20": 0.3, "N24": -1.34, "C25": 0.3, "C29": 0.33, "N33": -0.99, "C34": 0.32}, "work_function_eV": {"the_layer_alone": 4.12, "with_it": 3.38}, "to_the_nearest_spectators_Å": ["H19–H(l) 2.40", "H21–C(l) 2.74"], "structure_Å": "Mo1 0.00 0.00 1.60; C2 -1.65 -0.30 4.21; H3 -1.22 -0.89 5.05; H4 -2.75 -0.34 4.33; H5 -1.31 0.74 4.33; N6 -1.22 -0.86 2.94; C7 -1.86 -2.15 2.76; H8 -1.52 -2.64 1.85; H9 -1.66 -2.82 3.62; H10 -2.96 -2.04 2.69; C11 -3.07 1.51 2.27; H12 -3.06 1.62 3.36; H13 -3.39 0.50 1.99; H14 -3.80 2.23 1.86; N15 -1.72 1.80 1.71; C16 -1.21 3.02 2.35; H17 -0.98 2.83 3.41; H18 -0.31 3.38 1.83; H19 -1.96 3.83 2.29; C20 1.23 -2.94 2.37; H21 2.07 -3.64 2.25; H22 0.99 -2.84 3.45; H23 0.36 -3.37 1.85; N24 1.59 -1.64 1.80; C25 2.90 -1.25 2.35; H26 2.85 -1.20 3.45; H27 3.65 -2.01 2.08; H28 3.22 -0.28 1.96; C29 1.34 0.77 4.19; H30 0.87 1.53 4.83; H31 2.42 0.77 4.44; H32 0.93 -0.22 4.45; N33 1.14 1.08 2.78; C34 1.94 2.24 2.43; H35 3.02 2.00 2.49; H36 1.75 3.07 3.15; H37 1.73 2.60 1.42; Si(s) 0.57 1.26 -0.60; Si(s) 1.41 -1.47 -0.03; Si(s) -1.82 1.84 -0.11; H(l) -3.61 5.32 3.20; C(l) 3.92 -5.64 2.52"}, "notes": ["So that value says nothing of the layer's effect, and isn't given."], "run_times": ["a search for a fragment's layers with the learned potential PET-MAD (229 atoms): 10,271 s on 16 vCPUs (AMD EPYC).", "anneals by molecular dynamics, and relaxations with a learned potential, and not DFT (130 atoms): 50 s on one shared H100.", "relaxations with a learned potential, and not DFT, 2 runs (130 to 167 atoms): 1 to 2 s each on one shared H100.", "rev-vdW-DF2 relaxation of a slab in our DFT code, 9 runs (130 to 167 atoms): 186 to 1,476 s each on 16 vCPUs (AMD EPYC, Intel Xeon).", "rev-vdW-DF2 single point on a slab in our DFT code, with a search for lower electronic states, 7 runs (130 to 167 atoms): 33 to 275 s each on 16 vCPUs (AMD EPYC).", "a search for a fragment's poses with the learned potential PET-MAD (149 atoms): 2,435 s on 16 vCPUs (AMD EPYC).", "a search for a fragment's poses among spectators with the learned potential PET-MAD (167 atoms): 3,776 s on 16 vCPUs (Intel Xeon).", "a search for spectators' places around a held fragment with the learned potential PET-MAD (167 atoms): 443 s on 16 vCPUs (Intel Xeon).", "r²SCAN+rVV10 single point on a slab in our DFT code, with a search for lower electronic states, 4 runs (130 to 167 atoms): 100 to 325 s each on 16 vCPUs (AMD EPYC, Intel Xeon).", "optB88-vdW single point on a slab in our DFT code, with a search for lower electronic states, 4 runs (130 to 167 atoms): 36 to 448 s each on 16 vCPUs (AMD EPYC, Intel Xeon).", "RPBE single point on a slab in our DFT code, with a search for lower electronic states, 4 runs (130 to 167 atoms): 30 to 187 s each on 16 vCPUs (AMD EPYC).", "rev-vdW-DF2 force constants of an adsorbate by finite differences in our DFT code, 7 runs (167 atoms): 606 to 975 s each on 16 vCPUs (AMD EPYC).", "rev-vdW-DF2 relaxation with a molecule's height held in our DFT code, with the learned potential PET-MAD choosing the steps, 2 runs (167 atoms): 918 to 924 s each on 16 vCPUs (AMD EPYC, Intel Xeon)."]}